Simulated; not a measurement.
{"formula": "Ni3Si2", "space_group": "Cmcm", "property": "Bader charges", "method": {"name": "r²SCAN, with Bader's analysis of the density", "program": "our DFT code", "known_error": "In our tests on over 100 crystals, our DFT code's and VASP's mean charges of an element differed by 0.01 e in the median, and by about 0.3 e at most, in perchlorates, where our DFT code's match a calculation with all the electrons."}, "notes": ["Sites are numbered by element in the order of the structure's list, and are given only where an element's atoms differ by 0.05 e or more.", "A Bader charge is not an oxidation state: in a salt it's usually smaller, and in an alloy it also counts how the atoms share the space.", "Our own script averages the atoms' charges, and gives any maximum of the density on a bond between two like atoms of a non-metal or metalloid to those atoms.", "Electrons between the atoms, as in an electride, count as an atom's unless the density has a maximum there."], "caution": "The crystal's structure or ground state is in some doubt; see the notes after the results.", "structure": {"cell": {"a": 12.102, "b": 10.698, "c": 6.871}, "sites": [["Ni", "4a", 0, 0, 0], ["Ni", "4c", 0, 0.3824, 0.25], ["Ni", "8f", 0, 0.2343, 0.562], ["Ni", "8g", 0.1812, 0.5033, 0.25], ["Ni", "8g", 0.1965, 0.7529, 0.25], ["Ni", "16h", 0.1723, 0.1183, 0.0603], ["Si", "4c", 0, 0.1553, 0.25], ["Si", "4c", 0, 0.5926, 0.25], ["Si", "8g", 0.1185, 0.9428, 0.25], ["Si", "16h", 0.152, 0.3409, 0.0425]], "relaxed_in": "r²SCAN", "starting_structure": "a calculated one from the Materials Project"}, "values": {"mean_charges_e": {"Ni": -0.34, "Si": 0.51}, "charges_of_unlike_sites_e": {"Ni1": -0.55, "Ni2": -0.34, "Ni3": -0.45, "Ni4": -0.28, "Ni5": -0.31, "Ni6": -0.29, "Si1": 0.46, "Si2": 0.59, "Si3": 0.47, "Si4": 0.53}, "mean_basin_volumes_Å3": {"Ni": 11.1, "Si": 11.1}}, "ground_state": {"method": "r²SCAN", "program": "our DFT code", "energy_above_hull_meV_per_atom": 3, "magnetic_order": "none"}, "notes_on_the_results": {"notes": ["The remaining notes are on the crystal's structure and ground state.", "Learned potentials relaxed some other structures of this formula and put them higher, and DFT didn't calculate them, so one may still be lower."]}, "run_times": {"this_property": ["Our DFT code, r²SCAN single point with Bader charges (40 atoms, 200 k-points): 99 s on 16 vCPUs (AMD EPYC)."]}}